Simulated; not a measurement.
{"formula": "Dy4CrGa12", "space_group": "Im-3m", "property": "magnetic ground state among collinear orders", "method": {"name": "r²SCAN", "program": "our DFT code", "known_error": "On metals of V to Ni other than oxides and halides in our tests, it told rightly whether a magnet has a net moment or is an antiferromagnet in 82 of 96, made strong magnets' net moments 14% too large on average, and gave moments to 13 of 22 that have no magnetic order. Its competing phases and elements may have used one too. Put on one zero, their energies agreed within 0.13 meV per atom in nine of ten, but about one magnetic run in fifty ended in another state."}, "notes": ["The moments are spins alone, and a site's is that within a sphere whose radius is about 0.4 of its atom's shortest bond.", "Moments that are too large can reverse the polarisation's sign, as they do in iron.", "Dy is calculated as trivalent, with its 4f electrons held in the core, so their moment and levels are left out. Its PAW file is pslibrary's, regenerated with an added f projector that was set by agreement with VASP.", "r²SCAN puts the magnetic metals Cr, Fe and Co too low in energy beside many of their compounds, so one that has been made can seem unstable, most of all where that element is among its competing phases.", "In our tests r²SCAN made most magnetic metals' net moments too large, a few by over half. A weak moment can be several times too large, and even a large one may not be real."], "caution": "Some of these results are doubtful; see the notes after them.", "structure": {"cell": {"a": 8.586}, "sites": [["Dy", "8c", 0.25, 0.25, 0.25], ["Cr", "2a", 0, 0, 0], ["Ga", "12d", 0.25, 0, 0.5], ["Ga", "12e", 0.2991, 0, 0]], "relaxed_in": "r²SCAN", "starting_structure": "a measured one from the Crystallography Open Database"}, "values": {"magnetic_order_without_4f_moments": "ferromagnetic", "kind_of_order_is_decided_in_this_method": false, "net_moment_without_4f_moments_μB_per_formula_unit": 3.13, "magnetisation_without_4f_moments_T": 0.12, "site_moments_without_4f_moments_μB": {"Dy": -0.03, "Cr": 3.12}, "list_of_orders": [{"order": "spins opposed in 1/4 of the Cr–Cr pairs at 7.44 Å", "energy_meV_per_magnetic_atom": -4.1}, {"order": "parallel spins", "energy_meV_per_magnetic_atom": 0}, {"order": "spins opposed in half of the Cr–Cr pairs at 7.44 Å", "energy_meV_per_magnetic_atom": 21}, {"order": "spins opposed in all of the Cr–Cr pairs at 7.44 Å", "energy_meV_per_magnetic_atom": 34}]}, "ground_state": {"method": "r²SCAN", "program": "our DFT code", "energy_above_hull_meV_per_atom": 19}, "notes_on_the_results": {"notes": ["By their coarse meshes of k-points, the list's energies can be several meV off.", "The polarisation is averaged over about 0.1 eV, and is negative since it favours the minority spin.", "The magnetic order is undecided, since the lowest states are too close to rank with confidence. The values are for one of them.", "This is the lowest state found from four collinear starts. The list's distances and energies, per Cr, are from rougher runs with fewer k-points, on the structure relaxed from parallel spins. The differences below zero are too small for those runs to tell, and weren't followed up. The best other state turns over less often than the simplest orders do, as with two layers up and two down. Against parallel spins, one of the simplest lies at +24 meV per Cr with the full k-points, and any that had only a rougher run may lie lower."]}}